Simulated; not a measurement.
{"formula": "Hf4Fe7Si6", "space_group": "Im-3m", "property": "relaxed structure and formation energy", "method": {"name": "r²SCAN", "program": "dft", "known_error": "On magnetic metals in our tests, it missed measured formation enthalpies by 0.08 eV per atom and volumes by 2% on average. Its competing phases and elements may have used any of our builds. Put on one zero, their energies agreed within 0.13 meV per atom in nine of ten, but about one magnetic run in fifty ended in another state."}, "notes": ["A learned potential took the relaxation's first steps, and DFT finished it. No distortion of lower symmetry was looked for, except any that an order of spins or orbitals brings, so the crystal may be unstable against one.", "The values with spin–orbit coupling rest on a further run, with no atom moved and the spins started along c. All the others leave it out.", "The hull is built from a list of measured and predicted phases of these elements, in the same method. Most of those were relaxed by a learned potential and then loosely by DFT, which in a few left the potential's cell as it was.", "In our tests the cohesive energies of 22 transition metals missed by 0.4 eV per atom on average, and a compound carries its elements' errors in proportion.", "The states at the Fermi level are averaged over about 0.1 eV.", "A label such as Fe1 counts that element's sites, in the structure's order.", "The formation energy is relative to hcp Hf, ferromagnetic bcc Fe and diamond Si.", "Our list of phases has no other structure of this formula, so none was compared.", "r²SCAN puts the magnetic metals Cr, Fe and Co too low in energy beside many of their compounds, so one that has been made can seem unstable, most of all where that element is among its competing phases. In our tests, the formation energies of CoSb, Co₂P, Zr₂Co, HfCo₂, FeGe, FeSi and Cr₃Si lay about 0.1 to 0.2 eV per atom above measured ones, but those of Pt's alloys with Cr or Fe (CrPt₃, FePt, FePt₃ and Fe₃Pt) lay about as far below.", "r²SCAN can give a metal moments that are too large, or that the real one lacks, and can choose the wrong order."], "structure": {"cell": {"a": 7.722}, "sites": [["Hf", "8c", 0.25, 0.25, 0.25], ["Fe", "2a", 0, 0, 0], ["Fe", "12d", 0.25, 0, 0.5], ["Si", "12e", 0.3217, 0, 0]], "relaxed_in": "r²SCAN", "before_relaxation": {"source": "a calculated one from the Alexandria database", "space_group": "Im-3m", "cell": {"a": 7.729}, "sites": [["Hf", "8c", 0.25, 0.25, 0.25], ["Fe", "2a", 0, 0, 0], ["Fe", "12d", 0.25, 0, 0.5], ["Si", "12e", 0.3181, 0, 0]]}}, "values": {"formation_energy_eV_per_atom": -0.495, "energy_above_hull_meV_per_atom": 69, "cohesive_energy_eV_per_atom": 5.56, "band_gap_eV": 0.0, "states_at_fermi_level_per_eV_per_atom": 0.55, "unenhanced_sommerfeld_coefficient_mJ_per_K2_per_mol_of_atoms": 1.3, "density_g_per_cm3": 9.18, "volume_Å3_per_atom": 13.54, "magnetic_order": "ferrimagnetic", "kind_of_order_is_decided_in_this_method": true, "net_moment_μB_per_formula_unit": 5.53, "formation_energy_with_spin_orbit_eV_per_atom": -0.496, "band_gap_with_spin_orbit_eV": 0.0, "states_at_fermi_level_with_spin_orbit_per_eV_per_atom": 0.56, "dimensions_of_bonding": 3, "is_polar": false, "nearest_neighbours_Å": {"Fe–Si": 2.37, "Hf–Fe": 2.73}, "neighbours": {"Hf": "8 Fe (6 at 2.73 and 2 at 3.34 Å) and 6 Si at 2.79 Å", "Fe1": "6 Si at 2.48 Å and 8 Hf at 3.34 Å", "Fe2": "4 Si at 2.37 Å, 4 Hf at 2.73 Å and 4 Fe at 2.73 Å [distorted cuboctahedron]", "Si": "5 Fe (4 at 2.37 and 1 at 2.48 Å), 1 Si at 2.75 Å and 4 Hf at 2.79 Å"}, "shortest_distances_of_other_pairs_Å": {"Hf–Hf": 3.86}, "lowest_mixture_of_other_formulas": [{"formula": "HfFeSi", "space_group": "Pnma", "share_of_atoms": 0.441, "formation_energy_eV_per_atom": -0.685, "structure_is_from": "our own calculations"}, {"formula": "HfFe2Si2", "space_group": "Pbcm", "share_of_atoms": 0.441, "formation_energy_eV_per_atom": -0.535, "structure_is_from": "the Materials Project"}, {"formula": "Fe3Si", "space_group": "Pm-3n", "share_of_atoms": 0.118, "formation_energy_eV_per_atom": -0.217, "structure_is_from": "our own calculations"}], "energy_above_that_mixture_meV_per_atom": 69}, "notes_on_the_results": {"notes": ["The Fe₃Si in the mixture lies 15 meV per atom below a measured form, which is in space group Fm-3m (COD 9015475).", "The relaxed crystal is itself among the listed phases, one from Alexandria."]}, "run_times": {"relaxation_and_ground_state": ["The learned potential PET-OMat, first guess at the structure, which DFT may not use (17 atoms): 14 s on 4 vCPUs (AMD EPYC).", "r²SCAN single point (17 atoms, 4×4×4 k-mesh, spin-polarised): 4.1 min on 4 vCPUs (Intel Xeon).", "r²SCAN relaxation, 5 runs (spin-polarised): from 24 s (17 atoms, 6×6×6 k-mesh, 5 steps) to 2.8 min (17 atoms, 6×6×6 k-mesh, 12 steps) on 16 vCPUs (Intel Xeon), summing to 7.0 min.", "r²SCAN single point, 5 runs (17 atoms, 6×6×6 k-mesh, light settings): from 15 s to 31 s (spin-polarised) on 4 vCPUs (Intel Xeon), summing to 1.9 min.", "r²SCAN single point, 18 runs (spin-polarised): from 6 s (17 atoms, 6×6×6 k-mesh, light settings) to 1.7 min (34 atoms, 256 k-points) on 16 vCPUs, summing to 9.7 min.", "r²SCAN single point with band energies (17 atoms, 8×8×8 k-mesh, bands at 50 k-points, spin-polarised): 29 s on 16 vCPUs (Intel Xeon).", "r²SCAN single point with density of states (17 atoms, 5×5×5 k-mesh, 10×10×10 k-mesh for the density of states, spin-polarised): 10 s on 16 vCPUs (AMD EPYC).", "r²SCAN+SOC single point with density of states (17 atoms, 5×5×5 k-mesh, 10×10×10 k-mesh for the density of states): 68 s on 16 vCPUs (AMD EPYC).", "Together these used 5.4 vCPU-hours."]}}